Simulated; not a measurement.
{"material": "amorphous SiO₂/largely crystalline HfO₂ with an oxide layer of 75% Ga and 25% Eu", "family": "dipole layers between amorphous silica and largely crystalline hafnia", "design": {"dopant": "Eu", "codopant": "Ga", "share": 75}, "added_cations_1e14_per_cm2": {"Eu": 1.81, "Ga": 5.44}, "method": "Learned potentials made this structure. NEP89 quenched the two films, and PET-MAD relaxed them, and then, with every mass set to 25 u, melted the middle of the stack at 5000 K, held it at 3200 K for 4.5 ps, cooled it to 1400 K in 9 ps and then to 100 K, and relaxed it. r²SCAN in VASP at 420 eV (PAW, Γ point, dipole correction) then relaxed it for up to 12 steps, towards 0.12 eV/Å. Atoms tagged 0 stayed where the potentials put them, and those tagged 2 moved as one body. A threshold shift is the vacuum step of a blank, which is the same stack with a layer of HfO₂, less this stack's. The learned potential is poor for open 4f shells, so it melted Y in place of Eu, and only the DFT relaxation tells the two apart. There Eu is trivalent, with its 4f electrons held in the core, so their levels are left out of the gap. Our DFT code has no PAW file of Eu, Gd or Yb with 4f in the core, so VASP calculated these cells. The undoped ones are our DFT code's.", "check_against_measurements": "This method missed its check: for six elements, differences between mean shifts were 0.32 V off, where 0.25 was allowed and predicting no change gives 0.44. That supports a large change's direction, and not its size. The other quantities are unchecked. No measured shift was compared for Eu. No measured shift was compared for Ga.", "limits": "There is no silicon channel, gate metal or fixed charge, and the layer was put at the interface by hand. The potentials have no explicit long-range electrostatics. PET-MAD's energies favour large dipoles more than r²SCAN's do, so it probably exaggerates differences between layers. The slab's free faces can set its gap. The melt's height is fixed by an assumed volume for each oxide, which the added thickness mostly repeats.", "note": "This is one small glass. Its step scatters from glass to glass by 0.6 to 1.2 V, depending on the layer, so only the mean of many is a prediction. A state's shares are of its weight inside VASP's PAW spheres, and another division would give other shares.", "zero_of_the_shifts": "The blank only adds HfO₂ to HfO₂, which should shift nothing, yet its vacuum step lies 0.26 ± 0.05 V from that of the stack with no layer, for an unknown cause. So the zero of these shifts is unsure by about that much, and those from the blank were mostly more negative than the measured ones. This layer's mean shift is negative from the blank and positive from the stack with no layer, so the calculation doesn't show which way it moves a threshold.", "threshold_shift_of_all_cells_V": {"mean": -0.096, "standard_error": 0.076, "cells": 128, "mean_from_the_stack_with_no_layer": 0.169}, "r2SCAN": {"vacuum_step_hafnia_less_silica_eV": 0.217, "slab_gap_eV": 3.301, "highest_filled_state_shares": {"Si": 0.0, "O": 0.89, "Hf": 0.03, "Ga": 0.02, "Eu": 0.06}, "lowest_empty_state_shares": {"Si": 0.29, "O": 0.58, "Hf": 0.0, "Ga": 0.12, "Eu": 0.01}, "threshold_shift_V": -1.069, "largest_force_left_eV_per_angstrom": 0.107, "dopants": {"Eu": {"effective_coordination_number": 5.24, "oxygen_bond_angstrom": 2.295, "share_of_its_oxygens_on_Si": 0.25, "share_of_its_oxygens_on_Hf": 0.5}, "Ga": {"effective_coordination_number": 3.84, "oxygen_bond_angstrom": 1.852, "share_of_its_oxygens_on_Si": 0.45, "share_of_its_oxygens_on_Hf": 0.4}}, "Si_O_Si_bridges": 43, "oxygens_on_one_Si": 9, "O_O_bonds": 0}, "structure_from_the_learned_potentials": {"cell_angstrom": [10.5, 10.5, 29.0], "elements": "Si O Si O O O O O O Si O O O O Si Si O Si O Si O O O O Si O Si Si O O Si O O Si Si Si O O O Si O Si O O O Si Si Si Si O O O O O O O O O O O Si Si O O Si O O Si O O O O O O O Hf Hf O O Hf O O O Hf O O Hf O Hf O O Hf O Hf O O Hf Hf O O Hf O O Hf O O O O Hf Hf Hf O O O O O Hf O Hf O O O O O O O O Hf Hf O O O Hf Hf Hf O O O O O O Hf Hf O O O O O O O O Ga Ga Eu Ga Ga O Ga O O Ga Eu O O", "tags": "00010100001101010001111001111001111101100101001000011001000111011110001111212111112121212121211111221211212122221112212222211211122122121222122211111111111111111111", "positions_angstrom": [[9.522, 5.212, 6.563], [1.116, 10.161, 7.774], [8.882, 2.516, 6.557], [0.332, 8.194, 13.455], [2.77, 6.05, 5.731], [7.162, 5.983, 12.453], [8.828, 3.955, 5.78], [6.67, 3.954, 9.129], [2.35, 8.626, 5.849], [1.227, 9.735, 6.184], [9.714, 0.01, 13.925], [6.322, 7.333, 14.771], [7.623, 1.512, 6.29], [4.355, 8.314, 10.152], [9.323, 7.994, 6.503], [3.538, 4.492, 9.28], [2.025, 3.406, 5.468], [4.542, 7.228, 9.014], [2.175, 1.933, 7.519], [2.423, 0.42, 11.577], [7.889, 3.282, 12.532], [0.151, 1.351, 9.201], [3.471, 9.738, 12.07], [5.944, 7.46, 8.195], [6.15, 8.318, 6.815], [0.939, 10.287, 11.86], [6.79, 7.418, 13.216], [9.596, 8.112, 9.529], [2.596, 0.584, 9.93], [8.635, 5.38, 7.931], [1.447, 2.0, 6.062], [8.514, 1.395, 10.617], [6.098, 2.11, 11.043], [8.154, 10.026, 13.802], [8.29, 4.801, 12.071], [2.339, 5.728, 11.759], [1.71, 0.561, 5.341], [4.237, 3.075, 9.516], [3.45, 6.883, 12.149], [3.375, 7.465, 6.299], [9.518, 6.581, 5.721], [7.504, 1.858, 11.815], [7.717, 8.217, 6.395], [4.582, 5.711, 9.498], [3.365, 7.484, 7.925], [2.111, 4.739, 6.445], [0.602, 9.773, 13.38], [8.258, 4.146, 8.906], [6.875, 0.624, 7.456], [3.033, 4.495, 7.74], [9.944, 7.774, 8.009], [7.407, 0.654, 12.879], [9.549, 5.385, 13.0], [5.924, 9.937, 6.908], [8.842, 2.826, 8.154], [9.706, 9.602, 9.972], [4.935, 7.755, 5.844], [0.576, 4.932, 6.943], [10.242, 9.147, 5.815], [9.125, 7.194, 10.676], [9.237, 0.578, 9.435], [5.771, 2.659, 9.557], [5.98, 1.523, 8.448], [5.621, 8.209, 12.421], [4.166, 8.305, 11.757], [8.697, 4.544, 10.464], [7.56, 9.98, 15.285], [1.67, 0.915, 8.671], [10.326, 1.927, 6.185], [8.086, 10.448, 8.301], [2.532, 4.686, 10.515], [8.052, 8.507, 13.122], [3.932, 1.544, 17.738], [3.084, 9.264, 18.262], [1.391, 4.548, 23.654], [1.166, 10.011, 18.456], [8.396, 5.993, 22.124], [1.458, 0.983, 19.84], [1.297, 8.6, 19.88], [10.053, 7.44, 19.534], [1.79, 0.15, 16.694], [1.378, 3.543, 19.788], [6.639, 2.158, 21.648], [10.237, 2.391, 19.391], [1.384, 2.105, 23.592], [8.293, 6.218, 19.954], [3.14, 3.4, 23.231], [1.408, 6.182, 19.917], [6.641, 3.407, 23.235], [4.994, 8.76, 19.688], [4.894, 9.799, 23.651], [3.213, 2.438, 19.553], [10.138, 7.4, 21.633], [3.143, 7.641, 19.518], [8.438, 0.998, 19.99], [1.192, 5.292, 15.945], [8.349, 10.168, 18.404], [4.938, 10.266, 18.249], [6.644, 10.127, 21.838], [8.397, 9.805, 23.649], [6.676, 2.408, 19.481], [3.144, 4.871, 21.839], [10.017, 8.859, 18.009], [6.628, 7.557, 19.508], [10.14, 10.126, 21.827], [3.143, 6.342, 17.897], [3.139, 2.15, 21.643], [6.714, 0.924, 18.11], [4.894, 0.742, 22.129], [10.144, 8.654, 23.217], [1.392, 0.739, 22.116], [10.133, 2.154, 21.637], [4.893, 3.567, 19.78], [6.571, 6.258, 17.915], [8.283, 8.762, 19.811], [8.392, 2.112, 23.6], [4.894, 5.99, 22.128], [8.545, 3.494, 19.334], [3.145, 8.653, 23.221], [6.654, 7.406, 21.642], [3.148, 7.399, 21.638], [3.146, 10.123, 21.83], [4.888, 4.551, 23.659], [6.689, 8.916, 17.708], [4.729, 9.905, 16.136], [1.393, 7.357, 23.586], [4.848, 0.996, 20.001], [1.354, 4.977, 18.167], [8.201, 4.983, 17.896], [8.404, 7.362, 23.599], [6.643, 4.878, 21.845], [2.985, 7.956, 15.163], [8.392, 0.746, 22.122], [1.393, 5.985, 22.12], [4.899, 4.99, 18.234], [4.887, 2.108, 23.605], [8.697, 4.724, 16.009], [4.899, 7.358, 23.597], [8.393, 4.556, 23.656], [10.143, 4.872, 21.835], [4.877, 6.249, 19.947], [6.649, 8.655, 23.227], [10.139, 3.402, 23.227], [1.395, 9.799, 23.642], [1.744, 10.427, 14.287], [0.207, 3.085, 14.192], [6.52, 3.723, 17.925], [2.58, 1.874, 12.237], [2.345, 4.834, 13.149], [10.043, 5.98, 18.117], [2.563, 2.506, 15.197], [10.193, 4.669, 15.029], [3.782, 2.884, 16.455], [0.503, 1.664, 15.911], [1.96, 3.01, 13.504], [6.227, 8.834, 15.846], [0.28, 3.257, 17.543], [2.916, 9.666, 15.583], [4.589, 4.524, 16.13], [1.052, 6.525, 11.279], [10.153, 7.018, 12.291], [3.103, 5.956, 15.199], [3.077, 3.816, 17.996], [9.989, 0.88, 17.912]]}, "structure_after_r2SCAN": {"cell_angstrom": [10.5, 10.5, 29.0], "elements": "Si O Si O O O O O O Si O O O O Si Si O Si O Si O O O O Si O Si Si O O Si O O Si Si Si O O O Si O Si O O O Si Si Si Si O O O O O O O O O O O Si Si O O Si O O Si O O O O O O O Hf Hf O O Hf O O O Hf O O Hf O Hf O O Hf O Hf O O Hf Hf O O Hf O O Hf O O O O Hf Hf Hf O O O O O Hf O Hf O O O O O O O O Hf Hf O O O Hf Hf Hf O O O O O O Hf Hf O O O O O O O O Ga Ga Eu Ga Ga O Ga O O Ga Eu O O", "tags": "00010100001101010001111001111001111101100101001000011001000111011110001111212111112121212121211111221211212122221112212222211211122122121222122211111111111111111111", "positions_angstrom": [[9.522, 5.212, 6.563], [1.116, 10.161, 7.774], [8.882, 2.516, 6.557], [0.278, 8.054, 13.317], [2.77, 6.05, 5.731], [7.072, 5.802, 12.256], [8.828, 3.955, 5.78], [6.67, 3.954, 9.129], [2.35, 8.626, 5.849], [1.227, 9.735, 6.184], [9.667, -0.158, 13.693], [6.349, 7.025, 14.6], [7.623, 1.512, 6.29], [4.384, 8.343, 10.114], [9.323, 7.994, 6.503], [3.521, 4.487, 9.272], [2.025, 3.406, 5.468], [4.542, 7.228, 9.014], [2.175, 1.933, 7.519], [2.433, 0.33, 11.487], [7.827, 3.141, 12.52], [0.15, 1.308, 9.234], [3.499, 9.699, 12.027], [5.944, 7.46, 8.195], [6.15, 8.318, 6.815], [0.954, 10.122, 11.641], [6.743, 7.209, 13.054], [9.541, 8.04, 9.526], [2.66, 0.517, 9.848], [8.635, 5.38, 7.931], [1.447, 2.0, 6.062], [8.49, 1.326, 10.621], [6.06, 2.04, 11.02], [8.113, 9.81, 13.662], [8.23, 4.635, 12.023], [2.193, 5.683, 11.657], [1.71, 0.561, 5.341], [4.238, 3.086, 9.518], [3.309, 6.846, 11.924], [3.375, 7.465, 6.299], [9.518, 6.581, 5.721], [7.446, 1.725, 11.802], [7.717, 8.217, 6.395], [4.558, 5.711, 9.501], [3.365, 7.484, 7.925], [2.111, 4.739, 6.445], [0.572, 9.61, 13.147], [8.258, 4.146, 8.906], [6.875, 0.624, 7.456], [3.033, 4.495, 7.74], [9.944, 7.774, 8.009], [7.322, 0.471, 12.811], [9.431, 5.272, 12.974], [5.924, 9.937, 6.908], [8.842, 2.826, 8.154], [9.631, 9.526, 9.98], [4.935, 7.755, 5.844], [0.576, 4.932, 6.943], [10.242, 9.147, 5.815], [8.946, 7.1, 10.594], [9.234, 0.522, 9.452], [5.764, 2.654, 9.557], [5.98, 1.523, 8.448], [5.557, 8.056, 12.37], [4.113, 8.24, 11.706], [8.737, 4.413, 10.457], [7.573, 9.679, 15.164], [1.67, 0.915, 8.671], [10.326, 1.927, 6.185], [8.086, 10.448, 8.301], [2.428, 4.658, 10.41], [8.019, 8.3, 12.942], [3.751, 1.056, 17.449], [2.927, 8.742, 17.897], [1.227, 3.958, 23.302], [1.002, 9.491, 18.108], [8.232, 5.404, 21.772], [1.295, 0.431, 19.505], [1.141, 8.058, 19.509], [9.883, 6.943, 19.202], [1.618, -0.275, 16.391], [1.207, 2.986, 19.484], [6.476, 1.568, 21.296], [10.068, 1.841, 19.102], [1.221, 1.515, 23.239], [8.121, 5.665, 19.616], [2.976, 2.811, 22.878], [1.287, 5.639, 19.587], [6.477, 2.818, 22.882], [4.814, 8.214, 19.365], [4.73, 9.209, 23.298], [3.038, 1.928, 19.249], [9.974, 6.81, 21.281], [2.988, 7.121, 19.188], [8.282, 0.432, 19.662], [1.014, 4.963, 15.745], [8.194, 9.648, 18.072], [4.761, 9.768, 17.982], [6.48, 9.538, 21.485], [8.233, 9.216, 23.296], [6.529, 1.865, 19.178], [2.98, 4.282, 21.486], [9.856, 8.35, 17.671], [6.46, 7.026, 19.196], [9.977, 9.537, 21.475], [3.024, 5.873, 17.544], [2.975, 1.561, 21.29], [6.549, 0.402, 17.817], [4.73, 0.152, 21.776], [9.98, 8.064, 22.864], [1.228, 0.149, 21.764], [9.969, 1.564, 21.284], [4.743, 3.005, 19.472], [6.422, 5.73, 17.626], [8.13, 8.207, 19.455], [8.228, 1.522, 23.248], [4.73, 5.4, 21.775], [8.381, 2.935, 19.063], [2.982, 8.063, 22.868], [6.49, 6.816, 21.29], [2.984, 6.809, 21.286], [2.982, 9.534, 21.478], [4.724, 3.961, 23.306], [6.508, 8.423, 17.438], [4.658, 9.634, 15.839], [1.23, 6.768, 23.234], [4.665, 0.444, 19.676], [1.174, 4.457, 17.893], [8.05, 4.46, 17.666], [8.24, 6.772, 23.247], [6.479, 4.288, 21.493], [3.037, 7.701, 14.739], [8.228, 0.156, 21.77], [1.229, 5.395, 21.768], [4.79, 4.443, 17.962], [4.723, 1.518, 23.252], [8.493, 4.278, 15.758], [4.735, 6.768, 23.245], [8.23, 3.966, 23.303], [9.979, 4.282, 21.482], [4.708, 5.707, 19.622], [6.485, 8.066, 22.874], [9.976, 2.812, 22.874], [1.231, 9.209, 23.289], [1.734, 10.268, 14.008], [0.046, 2.867, 13.884], [6.39, 3.197, 17.652], [2.526, 1.807, 12.076], [2.222, 4.746, 13.011], [9.881, 5.476, 17.84], [2.353, 2.263, 14.985], [10.01, 4.392, 14.826], [3.662, 2.432, 16.192], [0.282, 1.286, 15.592], [1.822, 2.904, 13.33], [6.137, 8.544, 15.6], [0.048, 2.814, 17.276], [2.851, 9.375, 15.29], [4.518, 4.044, 15.887], [0.87, 6.428, 11.171], [9.974, 6.905, 12.214], [3.022, 5.662, 15.156], [2.919, 3.353, 17.732], [9.825, 0.373, 17.608]]}, "run_times": ["melt and quench of 2 cells with the learned potential PET-MAD, 64 runs (164 atoms): 3,142 to 5,667 s each on 4 vCPUs (AMD EPYC).", "r²SCAN relaxation in VASP, 128 runs (164 atoms): 1,102 to 7,473 s each on 16 vCPUs (AMD EPYC, Intel Xeon).", "HSE06 single point in VASP, 4 runs (164 atoms): 1,458 to 1,995 s each on 16 vCPUs (AMD EPYC, Intel Xeon)."]}